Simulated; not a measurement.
{"formula": "AgIO3", "space_group": "Pbca", "property": "the band gap in LAK, TASK, mTASK or HLE17, semilocal stand-ins for a hybrid", "method": {"name": "a meta-GGA made for gaps, starting from the crystal as relaxed in r²SCAN+rVV10", "program": "VASP 6.6.1", "settings": {"functional": "TASK"}, "run_in": "TASK", "in_general": "Each meta-GGA is self-consistent on the ground state's structure and magnetic order, without spin–orbit coupling. Against measured gaps, our mean signed errors for s–p semiconductors and for insulators over 4.5 eV were: TASK +0.1 and −0.5 eV, mTASK +0.4 and +0.5, LAK −0.2 and −2.4, HLE17 −0.3 and −1.7, and r²SCAN −0.6 and −2.5. All were low for oxides with empty d shells, and TASK averaged −0.7 in oxides and fluorides. VASP gives the levels, and our own scripts find the band edges. Any check in GPAW calls Libxc through a wrapper of our own for LAK and HLE17, and makes some of its PAW files afresh."}, "structure": {"cell": {"a": 5.367, "b": 7.411, "c": 15.127}, "sites": [["Ag", "8c", 0.2399, 0.1543, 0.2109], ["I", "8c", 0.2243, 0.5969, 0.9189], ["O", "8c", 0.0133, 0.7099, 0.4137], ["O", "8c", 0.0164, 0.5778, 0.0878], ["O", "8c", 0.1719, 0.0968, 0.8037]], "relaxed_in": "r²SCAN+rVV10", "starting_structure": "a calculated one from the Materials Project"}, "values": {"band_gap_in_TASK_in_eV": 3.39, "excess_of_the_least_direct_gap_over_the_band_gap_in_TASK_in_eV": 0.02}, "notes_on_the_results": {"notes": ["Band gap in TASK, by VASP, on the structure that r²SCAN+rVV10 gave: 3.39 eV, indirect, from a point near k = (0, 0.27, 0) to Γ. At their nearest, the two edges' k-points lie 0.23 Å⁻¹ apart. The least direct gap is 3.41 eV, at Γ. Here k is in the reciprocal axes of the conventional cell.", "Band gap in r²SCAN+rVV10 itself, by our DFT code in the ground state: 2.68 eV, indirect, from a point near k = (0, 0.27, 0) to Γ."]}, "run_times": {"this_calculation": ["VASP, TASK ground state and band-edge search (40 atoms, 18 k-points): 25 min on 16 vCPUs (AMD EPYC)."]}}